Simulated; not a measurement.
{"material": "Sr₀.₅Ca₀.₅SnO₃/Ba₀.₅Sr₀.₅Zr₀.₅Ti₀.₅O₃ on DyScO₃(001)", "family": "junctions of perovskite oxides", "design": {"substrate": "DyScO3", "face": "001", "first": "Sr0.5Ca0.5SnO3", "second": "Ba0.5Sr0.5Zr0.5Ti0.5O3"}, "junction": "Sr₀.₅Ca₀.₅SnO₃/Ba₀.₅Sr₀.₅Zr₀.₅Ti₀.₅O₃ on DyScO₃(001)", "structure": "perovskite", "substrate": "DyScO₃", "face": "(001)", "method": {"program": "dft", "version": "0.2.0 for most permittivities and relaxations of superlattices", "settings": "PAW at 520 eV. Each layer is relaxed in r²SCAN as a strained bulk crystal. Its band edges are those of a dielectric-dependent hybrid, which is PBE0 with its share of exact exchange set once to the inverse of the layer's electronic permittivity in r²SCAN. r²SCAN adds the shifts from a finer k-mesh and from spin–orbit coupling. The potentials at the atoms of an r²SCAN superlattice line up the two layers, whose middles are held while the interfaces relax, and the barriers are the mean of its two interfaces'."}, "check_against_measurements": {"summary": "The barrier for holes was compared with five measured junctions (Schafranek et al., 2011; Treske et al., 2015; Baniecki et al., 2017; Kim et al., 2019; Hoffmann et al., 2026), which are too few for a verdict. Two of the five are photoemission values that their authors think 0.3 and 0.4 eV too small, and two more junctions were left out since laboratories disagree. Its mean error was 0.58 eV in a value, more than the measured values' mean size of 0.34 eV, and 0.43 eV in a change between two junctions, which beats predicting no change (0.73 eV) only through one of the five. Two barriers calculated as 1.1 eV were measured as 0.16 and 0.30 eV, and one calculated as −0.54 eV as 0.15 eV. HSE06, which hadn't been chosen beforehand, did better on the same five, with 0.37 eV in a value and 0.16 eV in a change. The barrier for electrons did worse than predicting no change, with a mean error of 1.2 eV on six junctions, whose values were derived from valence offsets and gaps, or from tunnelling fits that their authors call underestimates (Kim et al., 2017 and 2019; Cho et al., 2021). Alloys and the gaps are unchecked.", "properties": {"barrier for holes": {"bar": "missed, with too few cases, an error in a change of 0.43 eV, against a bar of 0.35 and 0.73 for predicting no change, and an error in a value of 0.58 eV, against a bar of 0.17", "least_change_taken_as_resolved": "0.75 eV"}}, "failed": {"barrier for electrons": "an error in a change of 0.83 eV, against a bar of 0.13 and 0.27 for predicting no change"}}, "warnings": "An alloy is one small ordered cell, the interfaces are undoped, and the atoms don't vibrate. Whether a layer could be grown, or would relax its strain, separate or take another structure, is untested. Each bulk layer keeps a centre of inversion, so a ferroelectric is calculated unpolarised. The superlattice's free planes can polarise. In five junctions with a titanate, barring their moves in the plane changed the r²SCAN line-up by up to 0.05 eV. Relaxed in the DFT code's r²SCAN, eleven alloys' lattice constants lay from 0.1% below to 0.8% above the interpolated ones, so an alloy's strains can be out by that much. Two B cations in equal amounts are in rock-salt order, whose gap may be far from a random alloy's. The layers share an AO plane at one interface and a BO₂ plane at the other, and the barriers are the mean of the two. Those planes leave no charge even where the cations' valences differ, so any electron gas is left out.", "definitions": "The barrier for electrons is the second layer's conduction edge less the first's, and that for holes is the first's valence edge less the second's. Of the four methods, the last is the result, and the only one that the check against measurements speaks of. The substrate only sets the lattice in the plane. Strain is positive under tension, against a lattice that in an alloy is interpolated linearly between calculated ones.", "barriers_from_the_first_layer_into_the_second_eV": {"r²SCAN": {"electrons": 0.028, "holes": -0.163}, "HSE06": {"electrons": 0.265, "holes": -0.249}, "dielectric-dependent hybrid": {"electrons": 0.106, "holes": -0.576}, "that hybrid with spin–orbit coupling": {"electrons": 0.09, "holes": -0.578}}, "calculated_alignment": "between straddling and staggered, as one barrier is under 0.1 eV", "layers": [{"material": "Sr₀.₅Ca₀.₅SnO₃", "is_an_ordered_model_of_an_alloy": true, "strains_along_the_cell_vectors_in_the_plane_percent": [-1.61, -1.61], "principal_strains_in_the_plane_percent": [-1.61, -1.61], "strain_along_the_growth_percent": 1.53, "mean_bonds_A": {"Sn–O": 2.052}, "mean_B_O_B_angles_degrees": {"in the plane": 150.5, "across the plane": 154.3}, "electronic_permittivity_r2scan": 3.92, "share_of_exact_exchange": 0.255, "orbitals_of_the_edges_r2scan": {"valence": {"O 2p": 0.991}, "conduction": {"O 2s": 0.249, "O 2p": 0.207, "Sn 5s": 0.417, "Sr 5s": 0.06, "Ca 4s": 0.058}}, "gap_eV": {"r²SCAN": 3.154, "HSE06": 4.101, "dielectric-dependent hybrid": 4.88, "that hybrid with spin–orbit coupling": 4.885}, "structure_before_relaxing_A": {"symbols": ["O", "O", "O", "O", "O", "O", "O", "O", "O", "O", "O", "O", "Sn", "Sn", "Sn", "Sn", "Sr", "Ca", "Sr", "Ca"], "cell": [[5.567, 0.0, 0.0], [0.0, 5.567, 0.0], [0.0, 0.0, 8.079218]], "positions": [[1.252575, 1.530925, -0.201996], [4.036075, 1.252575, 0.201996], [1.530925, 4.314425, -0.201996], [4.314425, 4.036075, 0.201996], [0.278328, 0.0, 2.019804], [2.505172, 2.7835, 2.019804], [1.252575, 1.530925, 4.241605], [4.036075, 1.252575, 3.837613], [1.530925, 4.314425, 4.241605], [4.314425, 4.036075, 3.837613], [-0.278328, 0.0, 6.059413], [3.061828, 2.7835, 6.059413], [0.0, 0.0, 0.0], [2.7835, 2.7835, 0.0], [0.0, 0.0, 4.039609], [2.7835, 2.7835, 4.039609], [2.7835, 0.0, 2.019804], [0.0, 2.7835, 2.019804], [2.7835, 0.0, 6.059413], [0.0, 2.7835, 6.059413]]}, "structure_after_relaxing_A": {"symbols": ["O", "O", "O", "O", "O", "O", "O", "O", "O", "O", "O", "O", "Sn", "Sn", "Sn", "Sn", "Sr", "Ca", "Sr", "Ca"], "cell": [[5.567, 0.0, 0.0], [0.0, 5.567, 0.0], [0.0, 0.0, 8.12329]], "positions": [[1.103458, 1.677128, 7.716729], [3.903157, 1.12506, 0.260818], [1.663843, 4.44194, 7.862473], [4.463542, 3.889872, 0.406562], [0.372255, 0.231163, 2.030823], [2.296913, 2.797246, 2.030823], [1.103458, 1.677128, 4.468207], [3.903157, 1.12506, 3.800827], [1.663843, 4.44194, 4.322463], [4.463542, 3.889872, 3.655084], [5.194745, -0.231163, 6.092468], [3.270087, 2.769754, 6.092468], [0.0, -0.0, 0.0], [2.7835, 2.7835, 0.0], [0.0, -0.0, 4.061645], [2.7835, 2.7835, 4.061645], [2.823068, -0.197173, 2.030823], [-0.030577, 2.570223, 2.030823], [2.743932, 0.197173, 6.092468], [0.030577, 2.996777, 6.092468]]}}, {"material": "Ba₀.₅Sr₀.₅Zr₀.₅Ti₀.₅O₃", "is_an_ordered_model_of_an_alloy": true, "strains_along_the_cell_vectors_in_the_plane_percent": [-2.9, -2.9], "principal_strains_in_the_plane_percent": [-2.9, -2.9], "strain_along_the_growth_percent": 2.42, "mean_bonds_A": {"Zr–O": 2.075, "Ti–O": 1.957}, "mean_B_O_B_angles_degrees": {"in the plane": 164.7, "across the plane": 180.0}, "electronic_permittivity_r2scan": 4.98, "share_of_exact_exchange": 0.201, "orbitals_of_the_edges_r2scan": {"valence": {"O 2p": 0.982, "Ba 5p": 0.006}, "conduction": {"O 2p": 0.026, "Zr 4d": 0.308, "Ti 3d": 0.665}}, "gap_eV": {"r²SCAN": 3.019, "HSE06": 4.117, "dielectric-dependent hybrid": 4.41, "that hybrid with spin–orbit coupling": 4.396}, "structure_before_relaxing_A": {"symbols": ["O", "O", "O", "O", "O", "O", "O", "O", "O", "O", "O", "O", "Zr", "Ti", "Ti", "Zr", "Ba", "Sr", "Ba", "Sr"], "cell": [[5.567, 0.0, 0.0], [0.0, 5.567, 0.0], [0.0, 0.0, 8.25119]], "positions": [[1.252575, 1.530925, -0.206297], [4.036075, 1.252575, 0.206297], [1.530925, 4.314425, -0.206297], [4.314425, 4.036075, 0.206297], [0.278326, 0.0, 2.062798], [2.505174, 2.7835, 2.062798], [1.530925, 1.252575, 4.331892], [4.314425, 1.530925, 3.919298], [1.252575, 4.036075, 4.331892], [4.036075, 4.314425, 3.919298], [-0.278326, 0.0, 6.188393], [3.061826, 2.7835, 6.188393], [0.0, 0.0, 0.0], [2.7835, 2.7835, 0.0], [0.0, 0.0, 4.125595], [2.7835, 2.7835, 4.125595], [2.7835, 0.0, 2.062798], [0.0, 2.7835, 2.062798], [2.7835, 0.0, 6.188393], [0.0, 2.7835, 6.188393]]}, "structure_after_relaxing_A": {"symbols": ["O", "O", "O", "O", "O", "O", "O", "O", "O", "O", "O", "O", "Zr", "Ti", "Ti", "Zr", "Ba", "Sr", "Ba", "Sr"], "cell": [[5.567, 0.0, 0.0], [0.0, 5.567, 0.0], [-0.000177, 0.000164, 8.302971]], "positions": [[1.23, 1.64282, 8.30307], [3.962449, 1.271355, 6.6e-05], [1.604375, 4.295808, 8.302906], [4.336824, 3.924343, -9.8e-05], [4e-06, -0.000185, 2.125841], [2.783418, 2.783656, 2.025747], [1.512383, 1.178687, 4.151369], [4.42647, 1.55384, 4.151297], [1.140353, 4.013323, 4.151674], [4.05444, 4.388476, 4.151602], [5.566819, 0.000349, 6.17713], [2.783405, 2.783508, 6.277225], [0.0, -0.0, 0.0], [2.7835, 2.7835, 0.0], [-8.8e-05, 8.2e-05, 4.151486], [2.783412, 2.783582, 4.151486], [2.783487, 0.000106, 2.075704], [-0.000108, 2.783474, 2.075753], [2.783337, 5.7e-05, 6.227267], [-6.8e-05, 2.78369, 6.227218]]}}], "superlattice": {"thicknesses_A": {"Ba₀.₅Sr₀.₅Zr₀.₅Ti₀.₅O₃": 22.8, "Sr₀.₅Ca₀.₅SnO₃": 26.4}, "atoms_held": [1, 3, 6, 8, 11, 14, 17, 20, 23, 26, 29, 31, 34, 36, 39, 42, 45, 48, 51, 53, 56, 59, 63, 66, 70, 73, 76, 79, 82, 85, 89, 92, 95, 98, 102, 105, 108, 111, 115, 118], "structure_before_relaxing_A": {"symbols": ["O", "O", "O", "O", "O", "O", "O", "O", "O", "O", "O", "O", "O", "O", "O", "O", "O", "O", "O", "O", "O", "O", "O", "O", "O", "O", "O", "O", "O", "O", "O", "O", "O", "Zr", "Zr", "Zr", "Ti", "Ti", "Ti", "Ti", "Ti", "Zr", "Zr", "Zr", "Ba", "Ba", "Ba", "Sr", "Sr", "Sr", "Ba", "Ba", "Sr", "Sr", "Sr", "O", "O", "O", "O", "O", "O", "O", "O", "O", "O", "O", "O", "O", "O", "O", "O", "O", "O", "O", "O", "O", "O", "O", "O", "O", "O", "O", "O", "O", "O", "O", "O", "O", "O", "O", "O", "O", "O", "O", "Sn", "Sn", "Sn", "Sn", "Sn", "Sn", "Sn", "Sn", "Sn", "Sn", "Sn", "Sn", "Sn", "Sr", "Sr", "Sr", "Ca", "Ca", "Ca", "Sr", "Sr", "Sr", "Sr", "Ca", "Ca", "Ca"], "cell": [[5.567, 0.0, 0.0], [0.0, 5.567, 0.0], [-0.000487, 0.000451, 49.233863]], "positions": [[1.230177, 1.642656, 9.9e-05], [1.23, 1.64282, 8.30307], [1.229823, 1.642984, 16.606041], [3.962272, 1.271519, 8.303037], [3.962095, 1.271683, 16.606008], [1.604065, 4.296095, 49.233798], [1.604375, 4.295808, 8.302906], [1.604198, 4.295972, 16.605877], [4.336647, 3.924507, 8.302873], [4.33647, 3.924671, 16.605844], [4e-06, 5.566815, 2.125841], [5.566827, 5.566979, 10.428812], [5.56665, 5.567143, 18.731783], [2.783418, 2.783656, 2.025747], [2.783241, 2.78382, 10.328718], [2.783064, 2.783984, 18.631689], [1.512383, 1.178687, 4.151369], [1.512206, 1.178851, 12.45434], [1.512029, 1.179015, 20.757311], [4.42647, 1.55384, 4.151297], [4.426293, 1.554004, 12.454268], [4.426116, 1.554168, 20.757239], [1.140353, 4.013323, 4.151674], [1.140176, 4.013487, 12.454645], [1.139999, 4.013651, 20.757616], [4.05444, 4.388476, 4.151602], [4.054263, 4.38864, 12.454573], [4.054086, 4.388804, 20.757544], [5.566819, 0.000349, 6.17713], [5.566642, 0.000513, 14.480101], [2.783405, 2.783508, 6.277225], [2.783228, 2.783672, 14.580196], [2.783051, 2.783836, 22.883167], [-0.0, 0.0, -0.0], [5.566823, 0.000164, 8.302971], [5.566646, 0.000328, 16.605942], [2.783323, 2.783664, 8.302971], [2.783146, 2.783828, 16.605942], [5.566912, 8.2e-05, 4.151486], [5.566735, 0.000246, 12.454457], [5.566558, 0.00041, 20.757428], [2.783412, 2.783582, 4.151486], [2.783235, 2.783746, 12.454457], [2.783058, 2.78391, 20.757428], [2.783487, 0.000106, 2.075704], [2.78331, 0.00027, 10.378675], [2.783133, 0.000434, 18.681646], [5.566892, 2.783474, 2.075753], [5.566715, 2.783638, 10.378724], [5.566538, 2.783802, 18.681695], [2.783337, 5.7e-05, 6.227267], [2.78316, 0.000221, 14.530238], [5.566932, 2.78369, 6.227218], [5.566755, 2.783854, 14.530189], [5.566578, 2.784018, 22.83316], [1.102971, 1.677579, 24.457431], [1.102971, 1.677579, 32.580721], [1.102971, 1.677579, 40.704011], [3.90267, 1.125511, 25.12481], [3.90267, 1.125511, 33.2481], [3.90267, 1.125511, 41.37139], [3.903157, 1.12506, 0.260818], [1.663356, 4.442391, 24.603175], [1.663356, 4.442391, 32.726465], [1.663356, 4.442391, 40.849755], [4.463055, 3.890323, 25.270554], [4.463055, 3.890323, 33.393844], [4.463055, 3.890323, 41.517134], [4.463542, 3.889872, 0.406562], [0.371768, 0.231614, 26.894815], [0.371768, 0.231614, 35.018105], [0.371768, 0.231614, 43.141395], [2.296426, 2.797697, 26.894815], [2.296426, 2.797697, 35.018105], [2.296426, 2.797697, 43.141395], [1.102971, 1.677579, 29.332199], [1.102971, 1.677579, 37.455489], [1.102971, 1.677579, 45.578779], [3.90267, 1.125511, 28.664819], [3.90267, 1.125511, 36.788109], [3.90267, 1.125511, 44.911399], [1.663356, 4.442391, 29.186455], [1.663356, 4.442391, 37.309745], [1.663356, 4.442391, 45.433035], [4.463055, 3.890323, 28.519076], [4.463055, 3.890323, 36.642366], [4.463055, 3.890323, 44.765656], [5.194258, 5.336288, 22.83317], [5.194258, 5.336288, 30.95646], [5.194258, 5.336288, 39.07975], [5.194258, 5.336288, 47.20304], [3.2696, 2.770205, 30.95646], [3.2696, 2.770205, 39.07975], [3.2696, 2.770205, 47.20304], [5.566513, 0.000451, 24.863992], [5.566513, 0.000451, 32.987282], [5.566513, 0.000451, 41.110572], [2.783013, 2.783951, 24.863992], [2.783013, 2.783951, 32.987282], [2.783013, 2.783951, 41.110572], [2.7835, 2.7835, -0.0], [5.566513, 0.000451, 28.925637], [5.566513, 0.000451, 37.048927], [5.566513, 0.000451, 45.172217], [2.783013, 2.783951, 28.925637], [2.783013, 2.783951, 37.048927], [2.783013, 2.783951, 45.172217], [2.822581, 5.370278, 26.894815], [2.822581, 5.370278, 35.018105], [2.822581, 5.370278, 43.141395], [5.535936, 2.570674, 26.894815], [5.535936, 2.570674, 35.018105], [5.535936, 2.570674, 43.141395], [2.743445, 0.197624, 22.83317], [2.743445, 0.197624, 30.95646], [2.743445, 0.197624, 39.07975], [2.743445, 0.197624, 47.20304], [0.03009, 2.997228, 30.95646], [0.03009, 2.997228, 39.07975], [0.03009, 2.997228, 47.20304]]}, "structure_after_relaxing_A": {"symbols": ["O", "O", "O", "O", "O", "O", "O", "O", "O", "O", "O", "O", "O", "O", "O", "O", "O", "O", "O", "O", "O", "O", "O", "O", "O", "O", "O", "O", "O", "O", "O", "O", "O", "Zr", "Zr", "Zr", "Ti", "Ti", "Ti", "Ti", "Ti", "Zr", "Zr", "Zr", "Ba", "Ba", "Ba", "Sr", "Sr", "Sr", "Ba", "Ba", "Sr", "Sr", "Sr", "O", "O", "O", "O", "O", "O", "O", "O", "O", "O", "O", "O", "O", "O", "O", "O", "O", "O", "O", "O", "O", "O", "O", "O", "O", "O", "O", "O", "O", "O", "O", "O", "O", "O", "O", "O", "O", "O", "O", "Sn", "Sn", "Sn", "Sn", "Sn", "Sn", "Sn", "Sn", "Sn", "Sn", "Sn", "Sn", "Sn", "Sr", "Sr", "Sr", "Ca", "Ca", "Ca", "Sr", "Sr", "Sr", "Sr", "Ca", "Ca", "Ca"], "cell": [[5.567, 0.0, 0.0], [0.0, 5.567, 0.0], [-0.000487, 0.000451, 49.233863]], "positions": [[1.120108, 1.727515, -0.302406], [1.23, 1.64282, 8.30307], [1.221732, 1.649087, 16.582709], [3.962272, 1.271519, 8.303037], [3.960298, 1.282573, 16.612331], [1.702402, 4.476517, 49.0582], [1.604375, 4.295808, 8.302906], [1.596742, 4.299685, 16.590768], [4.336647, 3.924507, 8.302873], [4.322525, 3.935937, 16.618744], [0.094778, 5.647542, 2.147423], [5.566827, 5.566979, 10.428812], [5.599341, 5.571555, 18.730569], [2.609902, 2.763539, 2.073053], [2.783241, 2.78382, 10.328718], [2.72826, 2.777072, 18.623405], [1.492268, 1.195895, 4.237431], [1.512206, 1.178851, 12.45434], [1.537024, 1.154667, 20.896827], [4.388633, 1.520762, 4.156347], [4.426293, 1.554004, 12.454268], [4.455367, 1.584327, 20.662537], [1.156908, 4.03458, 4.216848], [1.140176, 4.013487, 12.454645], [1.128629, 4.009054, 20.763687], [4.092252, 4.344262, 4.113041], [4.054263, 4.38864, 12.454573], [4.002908, 4.437066, 20.71659], [5.542623, -0.001427, 6.19129], [5.566642, 0.000513, 14.480101], [2.803273, 2.789644, 6.292283], [2.783228, 2.783672, 14.580196], [2.982625, 2.797161, 22.818468], [-0.011114, 0.023835, -0.015031], [5.566823, 0.000164, 8.302971], [5.562666, 0.005912, 16.611317], [2.783323, 2.783664, 8.302971], [2.771565, 2.787447, 16.594935], [5.581006, 0.004924, 4.158815], [5.566735, 0.000246, 12.454457], [5.545118, 0.002582, 20.780664], [2.773779, 2.781034, 4.183275], [2.783235, 2.783746, 12.454457], [2.786299, 2.788633, 20.735199], [2.797929, -0.018047, 2.125082], [2.78331, 0.00027, 10.378675], [2.773681, 0.012835, 18.681773], [5.576684, 2.765783, 2.181601], [5.566715, 2.783638, 10.378724], [5.564439, 2.801334, 18.651273], [2.788219, 5.559823, 6.23829], [2.78316, 0.000221, 14.530238], [5.561923, 2.778265, 6.248159], [5.566755, 2.783854, 14.530189], [5.555255, 2.811372, 22.737493], [1.078245, 1.674477, 24.62022], [1.102971, 1.677579, 32.580721], [1.103795, 1.677798, 40.689189], [3.881444, 1.065926, 24.98695], [3.90267, 1.125511, 33.2481], [3.904504, 1.132122, 41.359966], [3.879647, 1.131946, 0.07233], [1.701795, 4.455664, 24.671199], [1.663356, 4.442391, 32.726465], [1.659118, 4.442551, 40.84203], [4.481232, 3.844767, 25.178028], [4.463055, 3.890323, 33.393844], [4.458208, 3.896709, 41.505599], [4.509157, 3.855221, 0.23564], [0.324505, 0.204759, 26.899222], [0.371768, 0.231614, 35.018105], [0.37064, 0.246171, 43.118094], [2.354187, 2.768566, 26.907162], [2.296426, 2.797697, 35.018105], [2.288234, 2.790135, 43.11729], [1.105997, 1.674235, 29.319371], [1.102971, 1.677579, 37.455489], [1.093938, 1.685958, 45.567869], [3.892811, 1.098803, 28.69269], [3.90267, 1.125511, 36.788109], [3.894921, 1.126323, 44.90482], [1.676532, 4.438827, 29.169206], [1.663356, 4.442391, 37.309745], [1.671581, 4.460862, 45.370931], [4.483536, 3.867101, 28.519353], [4.463055, 3.890323, 36.642366], [4.45801, 3.892279, 44.732936], [5.387532, 5.491482, 22.765037], [5.201607, 5.32771, 30.958394], [5.194258, 5.336288, 39.07975], [5.2596, 5.354223, 47.160676], [3.272441, 2.771176, 30.961788], [3.2696, 2.770205, 39.07975], [3.226915, 2.821019, 47.152327], [5.583949, -0.031406, 24.856197], [5.566513, 0.000451, 32.987282], [5.56511, 0.004558, 41.098929], [2.769021, 2.749207, 24.877745], [2.783013, 2.783951, 32.987282], [2.780838, 2.786012, 41.09897], [2.809809, 2.819811, -0.036407], [5.567669, -0.00976, 28.930012], [5.566513, 0.000451, 37.048927], [5.566728, 0.001269, 45.134969], [2.80101, 2.777204, 28.935858], [2.783013, 2.783951, 37.048927], [2.770459, 2.788937, 45.136904], [2.826314, 5.3799, 26.881317], [2.822581, 5.370278, 35.018105], [2.821513, 5.374488, 43.122418], [5.584742, 2.569501, 26.875199], [5.535936, 2.570674, 35.018105], [5.53018, 2.577506, 43.119336], [2.792705, 0.029266, 22.777121], [2.744945, 0.191879, 30.955538], [2.743445, 0.197624, 39.07975], [2.752143, 0.187059, 47.161752], [0.034937, 2.990011, 30.952724], [0.03009, 2.997228, 39.07975], [-0.005874, 2.979427, 47.201156]]}}, "run_times": ["r²SCAN relaxation of a strained layer in the DFT code, 4 runs (20 atoms): 48 to 71 s each on 16 vCPUs (Intel Xeon).", "r²SCAN bands and permittivity of a strained layer in the DFT code, 2 runs (20 atoms): 143 to 152 s each on 16 vCPUs (Intel Xeon).", "r²SCAN, HSE06, dielectric-dependent hybrid and spin–orbit levels of a strained layer in the DFT code, 2 runs (20 atoms): 156 to 224 s each on 16 vCPUs (AMD EPYC, Intel Xeon).", "r²SCAN relaxation of the superlattice (120 atoms): 496 s on 16 vCPUs (Intel Xeon)."]}